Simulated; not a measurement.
{"formula": "Sr2CaAu6", "space_group": "P6/mmm", "property": "electric field gradients and quadrupole couplings", "method": {"name": "r²SCAN", "program": "dft", "known_error": "These runs use's own PAW data, which differ from the ground state's."}, "notes": ["The gradients are for atoms at rest. Vzz is the tensor's principal value of largest size. A coupling is the size of eQVzz/h, for the isotope's tabulated quadrupole moment Q (Stone, IAEA, INDC(NDS)-0833, 2021).", "Spin–orbit coupling is left out, which can move the gradients at and beside Au. In our tests it moved some heavy elements' by next to nothing, and Bi's in Bi₂Se₃ by over half."], "caution": "Some of these results are doubtful; see the notes after them.", "structure": {"cell": {"a": 8.197, "c": 3.794}, "sites": [["Sr", "2c", "1/3", "2/3", 0], ["Ca", "1a", 0, 0, 0], ["Au", "6k", 0.3316, 0, 0.5]], "relaxed_in": "r²SCAN", "starting_structure": "a calculated one from the Alexandria database"}, "values": {"sites": {"Sr": {"Vzz_1e21_V_per_m2": 0.5, "asymmetry": 0.0, "isotope": "87Sr", "quadrupole_coupling_size_MHz": 3.66, "highest_NQR_line_MHz": 0.61}, "Ca": {"Vzz_1e21_V_per_m2": -0.29, "asymmetry": 0.0, "isotope": "43Ca", "quadrupole_coupling_size_MHz": 0.29, "highest_NQR_line_MHz": 0.062}, "Au": {"Vzz_1e21_V_per_m2": 26.0, "asymmetry": 0.14, "Vzz_axis": "along c", "isotope": "197Au", "quadrupole_coupling_size_MHz": 343, "highest_NQR_line_MHz": 172}}}, "ground_state": {"method": "r²SCAN", "program": "dft", "energy_above_hull_meV_per_atom": 19, "magnetic_order": "none"}, "notes_on_the_results": {"notes": ["By Löwdin's projections in the DFT code, Au's d orbitals hold 9.75 electrons, and dxy + dx²−y² − (dxz + dyz)/2 − dz² is −0.03, with z along the axis of Vzz. These counts move charge from anions to cations, so they compare only between sites with like neighbours, and to about 0.03 electron. A positive imbalance makes Vzz more positive, but uneven p orbitals, which aren't counted, often outweigh it.", "The gradient at Au is less sure than the known error says. Those of linear gold(I) were 11 to 38% too small, and those of square-planar gold(III) up to 1.9 mm/s off, most of all where the measured one is near zero.", "At Sr and Ca, a coarser mesh of k-points may change the gradient by up to a quarter, or by 0.04 × 10²¹ V/m² where it is small."]}, "run_times": {"this_property": ["r²SCAN single point with electric field gradients (9 atoms, 2,200 k-points): 2.6 min on 4 vCPUs (Intel Xeon).", "r²SCAN single point with electric field gradients on a coarser k-mesh as a check (9 atoms, 1,088 k-points): 92 s on 4 vCPUs (Intel Xeon).", "r²SCAN single point (9 atoms, 468 k-points): 25 s on 4 vCPUs (AMD EPYC).", "Together these used 18 vCPU-minutes."]}}